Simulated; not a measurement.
{"material": "amorphous Ga₀.₈Ta₀.₂O₁.₇ on InAs", "family": "amorphous insulators on silicon, germanium and other cubic channels", "design": {"channel": "InAs", "host": "Ga", "guest": "Ta", "share": 0.2, "nitrogen": 0}, "what": "one periodic stack of amorphous Ga₀.₈Ta₀.₂O₁.₇ and InAs(001), with two interfaces", "formula": "Ga51In48Ta13As40O121", "method": "A stack is periodic, with two abrupt interfaces on InAs(001), and has no native oxide, interlayer, hydrogen or fixed charge. Both of the channel's faces end in In. The insulator has just enough extra anions to take the electrons of the faces' cut bonds. The insulator was melted and quenched between the faces by the learned potential PET-MAD, with every mass set to 25 u, under restraints that keep the channel whole, its back bonds free of anions, the anions apart and the film unpolarised. Then r²SCAN relaxed it for up to about eight steps at one k-point, with the channel's inner planes held, and lined up the two sides by the potentials at their atoms. The insulator's edges are medians over 6 cells of the glass alone, which PET-MAD quenched and r²SCAN relaxed. They are from PBE0 with 1/ε∞ of exact exchange, in one snapshot of PET-MAD's zero-point and 300 K vibrations. The channel's edges are HSE06's at r²SCAN's lattice, with the valence edge raised as spin–orbit coupling raises r²SCAN's. The code is our DFT code, but for the channel's lattice and spin–orbit shift and the glass's ε∞, which are VASP's.", "check_against_measurements": {"summary": "This method failed its check, against internal photoemission from one group on 12 channels and photoemission from seven groups on silicon. Between channels, a change in the insulator's conduction edge over the channel's valence edge was 0.68 eV off (root mean square), where 0.5 was allowed and predicting no change gives 0.70. A change of insulator was 0.69 eV off for electrons, against 0.64, and 0.87 for holes, against 0.92. Without silica, both were about twice as far off as predicting no change. Against internal photoemission, the conduction edges of insulators other than silica lay 0.5 eV too low on silicon, on average, and 0.5 eV too high on germanium. Barriers for holes were 0.7 eV too high on average, and Al₂O₃'s and HfO₂'s on silicon 0.9 to 2.3 eV too high. Nine of the alloy channels weren't compared, SiGe among them. The channel's gap, which the barrier for electrons subtracts, is unchecked, as are the density, the permittivity and the bonds.", "properties": {}}, "caveats": ["The potential feels no long-range field, and it sets where the ions near the interface end up, and so the interface's dipole. Melting eight pairs again in r²SCAN moved their mean barriers by up to 0.7 eV, and the standard errors leave that out.", "A stack has a gap if r²SCAN gives it over 0.3 eV at its one k-point. The others are averaged in, and the mean is unsound if they are the majority.", "By our own rule, a cell is partly crystallised if its cations' strongest Bragg peak is over half a perfect crystal's. Glassy ones have 0.15 to 0.4 of it, and some lie between.", "The hybrid's gaps of these glasses can miss those of real films by about 2 eV either way. Silica's is 9.9 eV against a measured 8.9 (Afanas'ev and Stesmans, 2000)."], "this_stack": {"electron_barrier_ev": 2.345, "hole_barrier_ev": 2.902, "r2scan_gap_at_one_k_point_ev": 1.142}, "mean_of_all_stacks": {"electron_barrier_ev": 2.05, "hole_barrier_ev": 3.192, "percent_with_a_gap": 100.0}, "partly_crystallised": false, "strongest_bragg_peak_of_the_cations": 0.179, "mean_atom_of_the_channel_faces": {"bonds_to_insulator_anions": 2.312, "bonds_to_insulator_cations": 0.438, "bonds_along_the_face": 0.0, "share_with_under_four_bonds": 0.062}, "largest_force_left_ev_angstrom": 0.413, "quench_ps": 14.4, "structure_from_learned_potential": {"lattice_angstrom": [[12.219, 0.0, 0.0], [0.0, 12.219, 0.0], [0.0, 0.0, 33.194]], "sites_fractional": [["In", 0.0266, 0.0311, 0.4717], ["In", 0.2637, 0.267, 0.464], ["In", 0.0062, 0.4906, 0.4474], ["In", 0.3018, 0.7689, 0.4683], ["In", 0.5134, 0.998, 0.4583], ["In", 0.8232, 0.2742, 0.4581], ["In", 0.5402, 0.4826, 0.4622], ["In", 0.7286, 0.7678, 0.445], ["As", 0.1403, 0.3666, 0.4086], ["As", 0.3803, 0.1305, 0.4177], ["As", 0.1417, 0.8797, 0.4259], ["As", 0.3888, 0.6134, 0.4203], ["As", 0.654, 0.364, 0.413], ["As", 0.9026, 0.1215, 0.4131], ["As", 0.6103, 0.8873, 0.4009], ["As", 0.8793, 0.6314, 0.4122], ["In", 0.0064, 0.2525, 0.3645], ["In", 0.2529, 0.0027, 0.3716], ["In", 0.0125, 0.7597, 0.3712], ["In", 0.2587, 0.5078, 0.3683], ["In", 0.5052, 0.2519, 0.3694], ["In", 0.759, 0.0101, 0.3671], ["In", 0.4902, 0.7384, 0.3667], ["In", 0.7542, 0.5048, 0.367], ["As", 0.125, 0.125, 0.3221], ["As", 0.375, 0.375, 0.3221], ["As", 0.125, 0.625, 0.3221], ["As", 0.375, 0.875, 0.3221], ["As", 0.625, 0.125, 0.3221], ["As", 0.875, 0.375, 0.3221], ["As", 0.625, 0.625, 0.3221], ["As", 0.875, 0.875, 0.3221], ["In", 0.0, 0.0, 0.2761], ["In", 0.25, 0.25, 0.2761], ["In", 0.0, 0.5, 0.2761], ["In", 0.25, 0.75, 0.2761], ["In", 0.5, 0.0, 0.2761], ["In", 0.75, 0.25, 0.2761], ["In", 0.5, 0.5, 0.2761], ["In", 0.75, 0.75, 0.2761], ["As", 0.125, 0.375, 0.2301], ["As", 0.375, 0.125, 0.2301], ["As", 0.125, 0.875, 0.2301], ["As", 0.375, 0.625, 0.2301], ["As", 0.625, 0.375, 0.2301], ["As", 0.875, 0.125, 0.2301], ["As", 0.625, 0.875, 0.2301], ["As", 0.875, 0.625, 0.2301], ["In", 0.0, 0.25, 0.184], ["In", 0.25, 0.0, 0.184], ["In", 0.0, 0.75, 0.184], ["In", 0.25, 0.5, 0.184], ["In", 0.5, 0.25, 0.184], ["In", 0.75, 0.0, 0.184], ["In", 0.5, 0.75, 0.184], ["In", 0.75, 0.5, 0.184], ["As", 0.125, 0.125, 0.138], ["As", 0.375, 0.375, 0.138], ["As", 0.125, 0.625, 0.138], ["As", 0.375, 0.875, 0.138], ["As", 0.625, 0.125, 0.138], ["As", 0.875, 0.375, 0.138], ["As", 0.625, 0.625, 0.138], ["As", 0.875, 0.875, 0.138], ["In", 0.996, 0.0043, 0.0926], ["In", 0.2446, 0.2565, 0.0928], ["In", 0.9907, 0.5058, 0.0921], ["In", 0.2466, 0.7573, 0.0927], ["In", 0.5019, 0.9989, 0.0897], ["In", 0.7416, 0.2556, 0.0896], ["In", 0.5037, 0.4975, 0.0927], ["In", 0.7448, 0.7526, 0.0901], ["As", 0.1067, 0.3699, 0.0479], ["As", 0.375, 0.1385, 0.0466], ["As", 0.1332, 0.8937, 0.0472], ["As", 0.3699, 0.6222, 0.0511], ["As", 0.6349, 0.3996, 0.0409], ["As", 0.86, 0.1135, 0.046], ["As", 0.6099, 0.8612, 0.0394], ["As", 0.89, 0.648, 0.0444], ["In", 0.9813, 0.2424, 0.0018], ["In", 0.2322, 0.0379, 0.0006], ["In", 0.0306, 0.7713, 0.995], ["In", 0.218, 0.5193, 0.0106], ["In", 0.4813, 0.287, 0.005], ["In", 0.7693, 0.9584, 0.9994], ["In", 0.4757, 0.722, 0.9944], ["In", 0.7868, 0.533, 0.9908], ["Ta", 0.2496, 0.9019, 0.8282], ["O", 0.5175, 0.934, 0.5775], ["O", 0.1709, 0.5729, 0.7743], ["O", 0.7188, 0.8501, 0.629], ["O", 0.3293, 0.7789, 0.6904], ["O", 0.9061, 0.6872, 0.6088], ["O", 0.142, 0.7202, 0.6352], ["O", 0.72, 0.1317, 0.7737], ["O", 0.729, 0.2499, 0.9157], ["O", 0.6901, 0.3075, 0.7396], ["Ga", 0.5273, 0.4101, 0.8216], ["O", 0.097, 0.0107, 0.7352], ["O", 0.0582, 0.7798, 0.7097], ["Ga", 0.9017, 0.0265, 0.6577], ["Ga", 0.2054, 0.1696, 0.5452], ["O", 0.9386, 0.3404, 0.6421], ["Ta", 0.387, 0.9038, 0.9147], ["O", 0.6314, 0.6392, 0.4651], ["Ga", 0.8503, 0.1272, 0.5623], ["Ga", 0.1495, 0.3473, 0.8468], ["O", 0.269, 0.827, 0.8806], ["O", 0.8616, 0.8547, 0.4736], ["Ga", 0.6731, 0.8542, 0.7998], ["Ga", 0.665, 0.9736, 0.8962], ["O", 0.6004, 0.7261, 0.7047], ["Ga", 0.6352, 0.9758, 0.6153], ["Ga", 0.0619, 0.3888, 0.5283], ["O", 0.323, 0.4081, 0.9803], ["Ga", 0.9215, 0.8383, 0.8255], ["Ga", 0.9628, 0.4377, 0.6834], ["O", 0.5776, 0.6441, 0.9536], ["Ga", 0.6038, 0.727, 0.9082], ["O", 0.6961, 0.8991, 0.7463], ["O", 0.4091, 0.3563, 0.4889], ["Ga", 0.1034, 0.7042, 0.7612], ["O", 0.6535, 0.606, 0.8781], ["Ga", 0.8474, 0.104, 0.9156], ["O", 0.4296, 0.8705, 0.4924], ["Ta", 0.6716, 0.229, 0.8635], ["O", 0.2265, 0.5937, 0.9061], ["O", 0.0017, 0.5776, 0.6691], ["Ta", 0.3004, 0.2408, 0.6464], ["O", 0.8334, 0.7387, 0.6912], ["O", 0.9032, 0.3937, 0.7794], ["Ga", 0.8477, 0.8267, 0.6021], ["Ga", 0.3247, 0.5391, 0.8716], ["Ta", 0.0505, 0.4527, 0.7712], ["O", 0.3934, 0.3217, 0.6779], ["O", 0.8172, 0.4835, 0.6959], ["O", 0.0413, 0.4478, 0.8315], ["Ga", 0.4714, 0.0814, 0.5675], ["Ga", 0.0536, 0.16, 0.7239], ["O", 0.4148, 0.6537, 0.7508], ["O", 0.587, 0.2737, 0.8086], ["O", 0.8722, 0.872, 0.5519], ["Ga", 0.9105, 0.7635, 0.5146], ["Ga", 0.6826, 0.4132, 0.7019], ["Ga", 0.8522, 0.7901, 0.9243], ["O", 0.6319, 0.4869, 0.5192], ["O", 0.9192, 0.1742, 0.7494], ["Ta", 0.3397, 0.3473, 0.9294], ["O", 0.8164, 0.6469, 0.5309], ["Ga", 0.6845, 0.3664, 0.5466], ["O", 0.3317, 0.3161, 0.6005], ["O", 0.8761, 0.3817, 0.9859], ["O", 0.335, 0.5522, 0.6609], ["Ga", 0.7801, 0.9468, 0.5106], ["O", 0.1532, 0.2893, 0.6542], ["O", 0.8975, 0.0743, 0.5126], ["O", 0.5931, 0.5243, 0.7971], ["O", 0.1026, 0.1282, 0.9764], ["Ga", 0.4968, 0.028, 0.8342], ["Ga", 0.8254, 0.0426, 0.7556], ["O", 0.9377, 0.8248, 0.8807], ["O", 0.0517, 0.7349, 0.5101], ["Ga", 0.2862, 0.3064, 0.7554], ["O", 0.0965, 0.8894, 0.8379], ["O", 0.6886, 0.322, 0.6546], ["O", 0.2101, 0.188, 0.7287], ["Ta", 0.6917, 0.835, 0.6938], ["O", 0.0789, 0.2351, 0.8695], ["Ta", 0.1011, 0.1467, 0.9156], ["O", 0.7827, 0.7704, 0.8211], ["O", 0.5431, 0.313, 0.5603], ["Ga", 0.8442, 0.6155, 0.7258], ["O", 0.7809, 0.467, 0.5847], ["Ga", 0.804, 0.3498, 0.6187], ["O", 0.5182, 0.0872, 0.5145], ["Ga", 0.0669, 0.9085, 0.8944], ["O", 0.0232, 0.2875, 0.569], ["O", 0.3953, 0.852, 0.7997], ["Ga", 0.6444, 0.1759, 0.655], ["Ga", 0.4567, 0.7396, 0.8296], ["O", 0.0088, 0.1341, 0.6711], ["Ga", 0.9936, 0.9021, 0.7452], ["O", 0.9797, 0.5817, 0.7488], ["O", 0.2347, 0.2364, 0.9292], ["O", 0.949, 0.8809, 0.64], ["O", 0.3875, 0.4928, 0.5578], ["O", 0.424, 0.2518, 0.7561], ["O", 0.7749, 0.2561, 0.5772], ["Ga", 0.7102, 0.6237, 0.8156], ["O", 0.8937, 0.4255, 0.8947], ["O", 0.4332, 0.4806, 0.9072], ["O", 0.7132, 0.8283, 0.9084], ["O", 0.9855, 0.778, 0.7799], ["O", 0.7437, 0.0282, 0.9442], ["Ga", 0.8879, 0.57, 0.5728], ["O", 0.1526, 0.6524, 0.9824], ["O", 0.7217, 0.0414, 0.5567], ["O", 0.27, 0.6779, 0.5236], ["Ga", 0.8368, 0.3413, 0.9349], ["O", 0.3821, 0.4355, 0.8155], ["O", 0.467, 0.2734, 0.9423], ["Ga", 0.5317, 0.8416, 0.5331], ["Ta", 0.3993, 0.3445, 0.5471], ["O", 0.4795, 0.7687, 0.8826], ["Ta", 0.0466, 0.2181, 0.6192], ["Ta", 0.2916, 0.6919, 0.6483], ["Ga", 0.2443, 0.0424, 0.7466], ["Ga", 0.3527, 0.805, 0.7462], ["O", 0.943, 0.371, 0.4888], ["O", 0.7994, 0.2838, 0.8306], ["O", 0.7281, 0.6231, 0.7577], ["Ga", 0.2182, 0.7166, 0.9343], ["O", 0.5272, 0.691, 0.5437], ["O", 0.8866, 0.851, 0.9735], ["O", 0.2521, 0.0373, 0.8011], ["O", 0.5508, 0.137, 0.8676], ["O", 0.826, 0.55, 0.8392], ["Ga", 0.5698, 0.6183, 0.7495], ["O", 0.1733, 0.1434, 0.5985], ["O", 0.3667, 0.7221, 0.6019], ["Ta", 0.5636, 0.1907, 0.7594], ["O", 0.9789, 0.0333, 0.908], ["O", 0.0288, 0.5254, 0.5592], ["Ga", 0.8038, 0.553, 0.8956], ["O", 0.1744, 0.0288, 0.8952], ["O", 0.1587, 0.1202, 0.4962], ["O", 0.3466, 0.6366, 0.8296], ["O", 0.851, 0.6425, 0.9358], ["O", 0.6716, 0.8257, 0.5125], ["O", 0.1272, 0.4988, 0.4922], ["Ta", 0.9998, 0.7279, 0.66], ["O", 0.1061, 0.8212, 0.9381], ["O", 0.5565, 0.4974, 0.7082], ["O", 0.7582, 0.0835, 0.8699], ["O", 0.9048, 0.9612, 0.7909], ["Ga", 0.1267, 0.6175, 0.526], ["O", 0.8774, 0.9648, 0.7102], ["O", 0.3623, 0.9654, 0.7257], ["Ga", 0.3891, 0.6396, 0.5559], ["O", 0.3585, 0.7758, 0.9519], ["O", 0.6015, 0.3807, 0.8709], ["O", 0.3159, 0.4478, 0.7376], ["O", 0.5715, 0.9338, 0.6703], ["O", 0.2123, 0.3167, 0.5261], ["O", 0.9405, 0.1002, 0.6048], ["O", 0.5606, 0.1418, 0.7006], ["O", 0.5124, 0.0618, 0.7812], ["O", 0.3578, 0.0982, 0.6543], ["O", 0.172, 0.3424, 0.7899], ["O", 0.9379, 0.2171, 0.9371], ["O", 0.5834, 0.7289, 0.7988], ["O", 0.7148, 0.4671, 0.9379], ["O", 0.708, 0.2659, 0.5039], ["O", 0.3248, 0.9944, 0.9525], ["Ga", 0.4113, 0.4631, 0.6958], ["Ga", 0.33, 0.5498, 0.7813], ["Ga", 0.5833, 0.4921, 0.9109], ["O", 0.376, 0.9819, 0.861], ["O", 0.2147, 0.8085, 0.7734], ["Ga", 0.8113, 0.2677, 0.773], ["Ga", 0.4566, 0.0255, 0.6875], ["O", 0.2622, 0.3946, 0.8778], ["O", 0.6139, 0.9336, 0.8409], ["O", 0.0507, 0.3727, 0.7214], ["O", 0.3578, 0.1681, 0.5501], ["Ga", 0.6584, 0.1289, 0.5133], ["O", 0.6942, 0.0325, 0.4729], ["Ga", 0.89, 0.4104, 0.8385], ["O", 0.5313, 0.9487, 0.922], ["O", 0.7514, 0.0678, 0.6478], ["O", 0.5606, 0.1149, 0.613], ["Ga", 0.6614, 0.6388, 0.5193]]}, "structure_after_r2scan": {"lattice_angstrom": [[12.219, 0.0, 0.0], [0.0, 12.219, 0.0], [0.0, 0.0, 33.194]], "sites_fractional": [["In", 0.0206, 0.0297, 0.4719], ["In", 0.2477, 0.2518, 0.4651], ["In", 0.9992, 0.4828, 0.4501], ["In", 0.2898, 0.7692, 0.4683], ["In", 0.4988, 0.9987, 0.4601], ["In", 0.8329, 0.2457, 0.4708], ["In", 0.5559, 0.4979, 0.4576], ["In", 0.7409, 0.7618, 0.4382], ["As", 0.1356, 0.3637, 0.41], ["As", 0.3747, 0.1296, 0.4166], ["As", 0.1354, 0.8789, 0.4254], ["As", 0.3849, 0.6142, 0.4217], ["As", 0.6567, 0.3526, 0.4153], ["As", 0.8966, 0.1175, 0.4133], ["As", 0.6062, 0.8869, 0.4033], ["As", 0.8828, 0.6229, 0.4096], ["In", 0.0026, 0.2499, 0.3656], ["In", 0.2515, 0.0011, 0.3711], ["In", 0.0132, 0.759, 0.3703], ["In", 0.2568, 0.5051, 0.3694], ["In", 0.5052, 0.2542, 0.3703], ["In", 0.7532, 0.0059, 0.3673], ["In", 0.4894, 0.738, 0.3675], ["In", 0.7463, 0.4953, 0.3671], ["As", 0.125, 0.125, 0.3221], ["As", 0.375, 0.375, 0.3221], ["As", 0.125, 0.625, 0.3221], ["As", 0.375, 0.875, 0.3221], ["As", 0.625, 0.125, 0.3221], ["As", 0.875, 0.375, 0.3221], ["As", 0.625, 0.625, 0.3221], ["As", 0.875, 0.875, 0.3221], ["In", 0.0, 0.0, 0.2761], ["In", 0.25, 0.25, 0.2761], ["In", 0.0, 0.5, 0.2761], ["In", 0.25, 0.75, 0.2761], ["In", 0.5, 0.0, 0.2761], ["In", 0.75, 0.25, 0.2761], ["In", 0.5, 0.5, 0.2761], ["In", 0.75, 0.75, 0.2761], ["As", 0.125, 0.375, 0.2301], ["As", 0.375, 0.125, 0.2301], ["As", 0.125, 0.875, 0.2301], ["As", 0.375, 0.625, 0.2301], ["As", 0.625, 0.375, 0.2301], ["As", 0.875, 0.125, 0.2301], ["As", 0.625, 0.875, 0.2301], ["As", 0.875, 0.625, 0.2301], ["In", 0.0, 0.25, 0.184], ["In", 0.25, 0.0, 0.184], ["In", 0.0, 0.75, 0.184], ["In", 0.25, 0.5, 0.184], ["In", 0.5, 0.25, 0.184], ["In", 0.75, 0.0, 0.184], ["In", 0.5, 0.75, 0.184], ["In", 0.75, 0.5, 0.184], ["As", 0.125, 0.125, 0.138], ["As", 0.375, 0.375, 0.138], ["As", 0.125, 0.625, 0.138], ["As", 0.375, 0.875, 0.138], ["As", 0.625, 0.125, 0.138], ["As", 0.875, 0.375, 0.138], ["As", 0.625, 0.625, 0.138], ["As", 0.875, 0.875, 0.138], ["In", 0.9945, 0.0058, 0.0928], ["In", 0.2443, 0.2571, 0.0916], ["In", 0.9889, 0.5065, 0.0922], ["In", 0.2473, 0.7541, 0.0917], ["In", 0.4988, 0.001, 0.0906], ["In", 0.7477, 0.2521, 0.0904], ["In", 0.5019, 0.4979, 0.0926], ["In", 0.7409, 0.7553, 0.0906], ["As", 0.0965, 0.3641, 0.0479], ["As", 0.3755, 0.1364, 0.0439], ["As", 0.1291, 0.8932, 0.0471], ["As", 0.3575, 0.6082, 0.0492], ["As", 0.6432, 0.3997, 0.0442], ["As", 0.8627, 0.1136, 0.0444], ["As", 0.6002, 0.8622, 0.0412], ["As", 0.882, 0.6461, 0.0455], ["In", 0.975, 0.2455, 0.9957], ["In", 0.2235, 0.0383, 0.0007], ["In", 0.0127, 0.7736, 0.9978], ["In", 0.1975, 0.5141, 0.0076], ["In", 0.5038, 0.2772, 0.008], ["In", 0.7584, 0.9599, 0.0017], ["In", 0.46, 0.7279, 0.9979], ["In", 0.7752, 0.5336, 0.9915], ["Ta", 0.2205, 0.8893, 0.8304], ["O", 0.4991, 0.9275, 0.5818], ["O", 0.1486, 0.5586, 0.7764], ["O", 0.7001, 0.8397, 0.632], ["O", 0.3071, 0.7649, 0.6923], ["O", 0.8861, 0.6859, 0.61], ["O", 0.1224, 0.7055, 0.636], ["O", 0.7012, 0.1191, 0.7753], ["O", 0.6832, 0.2514, 0.9182], ["O", 0.6692, 0.2966, 0.741], ["Ga", 0.4976, 0.3925, 0.8194], ["O", 0.0747, 0.0013, 0.735], ["O", 0.0387, 0.769, 0.7102], ["Ga", 0.884, 0.0197, 0.661], ["Ga", 0.1927, 0.1614, 0.5467], ["O", 0.9187, 0.3336, 0.6457], ["Ta", 0.3656, 0.899, 0.9138], ["O", 0.6336, 0.6514, 0.4644], ["Ga", 0.8382, 0.1307, 0.5628], ["Ga", 0.131, 0.3411, 0.8495], ["O", 0.2534, 0.8096, 0.8821], ["O", 0.8428, 0.8613, 0.4768], ["Ga", 0.653, 0.8411, 0.803], ["Ga", 0.6455, 0.9674, 0.8991], ["O", 0.5785, 0.7101, 0.7065], ["Ga", 0.6115, 0.9625, 0.6226], ["Ga", 0.0502, 0.388, 0.5326], ["O", 0.2515, 0.3897, 0.9683], ["Ga", 0.9016, 0.8237, 0.8262], ["Ga", 0.939, 0.4306, 0.687], ["O", 0.5599, 0.6472, 0.9591], ["Ga", 0.5786, 0.7141, 0.9108], ["O", 0.6744, 0.8808, 0.749], ["O", 0.3858, 0.3148, 0.4947], ["Ga", 0.0771, 0.6894, 0.762], ["O", 0.6259, 0.5923, 0.8808], ["Ga", 0.8477, 0.0861, 0.9157], ["O", 0.4133, 0.8732, 0.4939], ["Ta", 0.6484, 0.2186, 0.8659], ["O", 0.1925, 0.5976, 0.9111], ["O", 0.978, 0.5687, 0.6707], ["Ta", 0.2881, 0.2262, 0.6346], ["O", 0.8111, 0.7278, 0.6942], ["O", 0.8793, 0.3847, 0.7816], ["Ga", 0.8293, 0.8268, 0.6042], ["Ga", 0.2934, 0.5494, 0.8782], ["Ta", 0.0288, 0.4371, 0.7737], ["O", 0.3846, 0.3046, 0.6671], ["O", 0.7943, 0.4756, 0.6988], ["O", 0.0153, 0.4318, 0.8347], ["Ga", 0.4582, 0.0742, 0.5731], ["Ga", 0.0354, 0.1561, 0.7269], ["O", 0.3906, 0.6418, 0.753], ["O", 0.561, 0.2565, 0.8093], ["O", 0.855, 0.8785, 0.5544], ["Ga", 0.8953, 0.7698, 0.5176], ["Ga", 0.6606, 0.4032, 0.7033], ["Ga", 0.8235, 0.7847, 0.9272], ["O", 0.6228, 0.4967, 0.5184], ["O", 0.9015, 0.1659, 0.7538], ["Ta", 0.3308, 0.3444, 0.926], ["O", 0.8026, 0.652, 0.5324], ["Ga", 0.667, 0.374, 0.5471], ["O", 0.2894, 0.3444, 0.597], ["O", 0.8624, 0.3848, 0.9854], ["O", 0.3186, 0.5418, 0.6595], ["Ga", 0.7471, 0.9403, 0.5125], ["O", 0.1487, 0.266, 0.6559], ["O", 0.9007, 0.1149, 0.5118], ["O", 0.561, 0.5129, 0.7984], ["O", 0.1121, 0.1426, 0.9697], ["Ga", 0.4799, 0.0164, 0.8345], ["Ga", 0.8123, 0.0345, 0.7591], ["O", 0.8976, 0.8375, 0.883], ["O", 0.0345, 0.7384, 0.5104], ["Ga", 0.2744, 0.3007, 0.7605], ["O", 0.0675, 0.8459, 0.8397], ["O", 0.6741, 0.3145, 0.6561], ["O", 0.1873, 0.1806, 0.7363], ["Ta", 0.671, 0.8194, 0.697], ["O", 0.0845, 0.2241, 0.878], ["Ta", 0.1418, 0.1157, 0.9115], ["O", 0.7623, 0.7557, 0.823], ["O", 0.5292, 0.3253, 0.5655], ["Ga", 0.8223, 0.607, 0.7292], ["O", 0.7648, 0.4663, 0.5861], ["Ga", 0.7876, 0.3469, 0.6195], ["O", 0.4937, 0.0915, 0.5196], ["Ga", 0.0376, 0.8955, 0.8935], ["O", 0.0056, 0.2948, 0.5751], ["O", 0.3661, 0.8352, 0.8024], ["Ga", 0.6324, 0.1687, 0.6573], ["Ga", 0.4321, 0.7249, 0.8315], ["O", 0.986, 0.1306, 0.6745], ["Ga", 0.9743, 0.8906, 0.7456], ["O", 0.9597, 0.5682, 0.7501], ["O", 0.2772, 0.2038, 0.9138], ["O", 0.9313, 0.8752, 0.6425], ["O", 0.374, 0.4977, 0.548], ["O", 0.4071, 0.2357, 0.7506], ["O", 0.7591, 0.2559, 0.5777], ["Ga", 0.6814, 0.6109, 0.8169], ["O", 0.8599, 0.4137, 0.8964], ["O", 0.4085, 0.4894, 0.9097], ["O", 0.6839, 0.8195, 0.9118], ["O", 0.9549, 0.7631, 0.778], ["O", 0.7363, 0.0154, 0.9441], ["Ga", 0.8705, 0.5696, 0.5733], ["O", 0.1402, 0.6599, 0.9871], ["O", 0.7124, 0.0463, 0.554], ["O", 0.2505, 0.6861, 0.524], ["Ga", 0.8008, 0.3322, 0.9379], ["O", 0.3546, 0.3981, 0.8035], ["O", 0.4698, 0.3167, 0.9495], ["Ga", 0.5084, 0.8413, 0.5361], ["Ta", 0.3838, 0.3486, 0.5497], ["O", 0.4566, 0.7614, 0.8844], ["Ta", 0.0277, 0.2134, 0.6224], ["Ta", 0.2736, 0.681, 0.6489], ["Ga", 0.2214, 0.0331, 0.7466], ["Ga", 0.3259, 0.7932, 0.7479], ["O", 0.9355, 0.3704, 0.493], ["O", 0.7726, 0.2764, 0.8322], ["O", 0.7025, 0.6058, 0.7597], ["Ga", 0.1979, 0.7233, 0.9379], ["O", 0.5071, 0.6909, 0.5433], ["O", 0.865, 0.8426, 0.9761], ["O", 0.2265, 0.0181, 0.8007], ["O", 0.531, 0.122, 0.8697], ["O", 0.7985, 0.5405, 0.8406], ["Ga", 0.5436, 0.6016, 0.7495], ["O", 0.1489, 0.1343, 0.5981], ["O", 0.3478, 0.7163, 0.6026], ["Ta", 0.5447, 0.1755, 0.7594], ["O", 0.9885, 0.0327, 0.9125], ["O", 0.013, 0.5297, 0.5608], ["Ga", 0.7754, 0.5437, 0.8972], ["O", 0.159, 0.9999, 0.8746], ["O", 0.166, 0.0998, 0.4974], ["O", 0.3366, 0.607, 0.8306], ["O", 0.8283, 0.6359, 0.9361], ["O", 0.65, 0.824, 0.519], ["O", 0.1174, 0.4987, 0.4955], ["Ta", 0.9814, 0.7179, 0.6604], ["O", 0.0821, 0.8213, 0.9391], ["O", 0.5303, 0.4805, 0.7087], ["O", 0.7445, 0.0809, 0.8732], ["O", 0.891, 0.9507, 0.7935], ["Ga", 0.1091, 0.621, 0.5268], ["O", 0.8572, 0.9558, 0.7131], ["O", 0.3392, 0.9548, 0.7264], ["Ga", 0.3694, 0.6423, 0.5549], ["O", 0.3368, 0.7859, 0.9564], ["O", 0.5628, 0.3681, 0.8702], ["O", 0.2865, 0.4332, 0.7322], ["O", 0.5485, 0.9199, 0.6737], ["O", 0.1855, 0.3039, 0.5262], ["O", 0.9218, 0.0976, 0.6067], ["O", 0.5458, 0.1274, 0.7011], ["O", 0.4916, 0.047, 0.7816], ["O", 0.3435, 0.0855, 0.6522], ["O", 0.148, 0.3322, 0.7926], ["O", 0.8918, 0.21, 0.9415], ["O", 0.5608, 0.7179, 0.8021], ["O", 0.6884, 0.4615, 0.941], ["O", 0.6891, 0.2708, 0.5046], ["O", 0.2696, 0.9997, 0.9417], ["Ga", 0.3873, 0.4386, 0.6916], ["Ga", 0.3061, 0.5318, 0.7791], ["Ga", 0.5585, 0.4699, 0.9122], ["O", 0.3583, 0.9698, 0.8605], ["O", 0.1871, 0.794, 0.7744], ["Ga", 0.7887, 0.2575, 0.7748], ["Ga", 0.4339, 0.017, 0.6886], ["O", 0.2463, 0.3997, 0.8769], ["O", 0.5993, 0.9263, 0.8434], ["O", 0.026, 0.3581, 0.7237], ["O", 0.3403, 0.1665, 0.5719], ["Ga", 0.6344, 0.1364, 0.5162], ["O", 0.6715, 0.0371, 0.476], ["Ga", 0.8628, 0.4019, 0.8405], ["O", 0.5062, 0.9485, 0.9245], ["O", 0.7349, 0.0563, 0.6512], ["O", 0.5536, 0.1067, 0.6152], ["Ga", 0.6478, 0.6524, 0.5197]]}, "definitions": "The barrier for holes is the channel's valence edge less the insulator's, and that for electrons is the insulator's conduction edge less the channel's. By our own rule, the glass's valence edge passes over one filled level for every 20 anions, which in oxides usually puts it 0.2 to 0.7 eV under the highest, and with nitrogen can put it further. Its conduction edge passes over up to as many empty levels that are spread over fewer than ten atoms.", "run_times": ["r²SCAN and HSE06 on the channel's crystal in our DFT code (8 atoms): 52 s on 16 vCPUs (AMD EPYC).", "melt, quench and vibrations of the glass with PET-MAD, 6 runs (119 atoms): 1,304 to 4,100 s each on 4 vCPUs (AMD EPYC, Intel Xeon).", "r²SCAN relaxation of the glass in our DFT code, 6 runs (119 atoms): 457 to 924 s each on 16 vCPUs (AMD EPYC, Intel Xeon).", "levels of the glass in our DFT code, once with HSE06 and twice with dielectric-dependent PBE0, 6 runs (119 atoms): 410 to 1,255 s each on 16 vCPUs (AMD EPYC, Intel Xeon).", "melt and quench of the insulator on the channel with PET-MAD, 10 runs (273 atoms): 651 to 1,798 s each on 16 vCPUs (AMD EPYC, Intel Xeon).", "r²SCAN relaxation of the stack in our DFT code, 10 runs (273 atoms): 315 to 764 s each on 16 vCPUs (AMD EPYC, Intel Xeon)."]}